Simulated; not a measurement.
{"formula": "SrCa4P8", "space_group": "C2/m", "property": "point defect", "of": {"defect": "N on P's site", "site": ["P", "8j", 0.2221, 0.3453, 0.7332]}, "method": {"name": "r²SCAN supercell at one k-point, searched from several starting structures in PBEsol, corrected for its size, and set against HSE06's band edges", "program": "VASP 6.6.1, with our DFT code for the band edges and the permittivity, and pydefect 0.10.1 for the correction"}, "notes": ["N₂ is taken as no richer than at 1000 K and 1 bar, and all else is at 0 K.", "The remaining notes are on the crystal's structure and ground state.", "The gap in r²SCAN is typically 20 to 30% too narrow, by our tests."], "caution": "Some of these results are doubtful; see the notes after them.", "structure": {"cell": {"a": 6.993, "b": 11.929, "c": 7.545, "beta": 107.18}, "sites": [["Sr", "2a", 0, 0, 0], ["Ca", "4g", 0, 0.3262, 0], ["Ca", "4h", 0, 0.1645, 0.5], ["P", "4i", 0.2805, 0, 0.7425], ["P", "4i", 0.4486, 0, 0.3386], ["P", "8j", 0.2221, 0.3453, 0.7332]], "relaxed_in": "r²SCAN", "starting_structure": "a calculated one, made by putting other elements into a structure from the Materials Project or the Crystallography Open Database and relaxing it with the learned potential PET-OMat"}, "values": {"host_band_gap_eV": 1.87, "stable_charges": [0], "transition_levels": [], "formation_energy_with_fermi_level_at_valence_band_top_eV": {"+2": 2.0, "+1": 1.47, "0": 1.19}, "formation_energy_with_fermi_level_in_mid_gap_eV": 1.19, "growth_for_these_energies": {"favours_the_defect": "most", "chemical_potentials_from_elements_at_0_K_eV": {"N": -1.14, "P": -0.28}, "in_equilibrium_with": ["the phases into which the crystal would decompose, in its place", "solid SrP₂ from the Materials Project", "solid Sr₃P₄ from the Materials Project", "solid SrP₂N₄ from the Materials Project"]}}, "ground_state": {"method": "r²SCAN", "program": "our DFT code", "energy_above_hull_meV_per_atom": 7, "magnetic_order": "none"}, "notes_on_the_results": {"notes": ["Charges from +2 to −2 were calculated, in a supercell of 52 atoms whose images lie 11.0 Å apart. There, at one mean-value k-point, away from Γ, VASP relaxed 17 defect structures with PBEsol, and then, with r²SCAN, the best at each charge that the defect held. A relaxation stops, often at its first step in the second functional, once it is predicted to gain under 4 meV more in the first or 8 meV in the second, and that gain is counted. One that runs out of steps may have up to 50 meV left. The size correction (after Kumagai and Oba) uses a static permittivity of 14.0 to 15.9 by axis. Of three sites it is on the one that is lowest at a charge of 0, by 0.08 and 2.61 eV in PBEsol. Its other charges were started only there, and on another site its levels may differ.", "Aligned by the mean electrostatic potential, HSE06's valence-band top lies 0.32 eV below r²SCAN's, and its conduction-band bottom 0.15 eV above r²SCAN's, whose gap is 1.40 eV with the supercell's settings. Unless it is said below, a deep level stays put while those edges move, so its depth changes by that edge's shift.", "The defect is neutral at every Fermi level, with no level in the gap. No positive state was found to be stable in the gap (though the crossing (+1/0) lies only 0.28 eV inside the valence band).", "At a charge of 0, it has 1 P at 1.62 Å, where P had 1 P at 2.18 Å, and lies 0.5 Å off the site.", "These energies put the crystal 7 meV per atom above its competing phases of other formulas, which is within the functional's error, so it is taken as level with them, which narrows the chemical potentials' range or fixes them.", "With the Fermi level at the valence-band top, the formation energy is 4.23 eV at a charge of −1 and 6.04 eV at −2. By these runs those charges are never stable, and in a larger cell the defect may not keep them.", "At a charge of +2 and +1, where it isn't stable, the last carriers may be the band's own, which only so small a cell holds near the defect. An electron that might trap itself beside it wasn't sought. Only the nearest neighbours are listed, so longer bonds may be left out."], "on_the_method": {"known_error": "This sort of defect wasn't checked systematically, but donors' levels deeper than 0.1 eV were 0.4 eV from measured ones on average, and anion vacancies' 0.6 eV; formation energies were 0.5 eV off for Schottky and Frenkel pairs, nearly all in halides, and a like calculation of neutral oxygen vacancies was 0.8 eV off."}}, "run_times": {"this_property": ["Our DFT code, r²SCAN single point (13 atoms, 32 k-points): 6 s on 4 vCPUs (AMD EPYC).", "Our DFT code, HSE06 single point with band energies (13 atoms, 63 k-points, bands at 6 k-points): 4.2 min on 16 vCPUs (AMD EPYC).", "Our DFT code, r²SCAN single point with band energies (13 atoms, 63 k-points, bands at 4 k-points): 9 s on 4 vCPUs (AMD EPYC).", "Our DFT code, r²SCAN DFPT Γ-point phonons, permittivity and Born charges with their ground state (13 atoms, 84 k-points, further k-points of its own for the field's response): 66 s on 16 vCPUs (AMD EPYC).", "pydefect, finite-size charge corrections, 27 runs: 2 to 6 s each on 4 vCPUs, summing to 86 s.", "Its runs, timed or not, include those on the perfect crystal, and any on an element, but not those behind its hull of competing phases."]}}